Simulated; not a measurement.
{"formula": "Na4Np3ZrS8", "space_group": "R-3m", "property": "Mössbauer parameters", "of": {"nucleus": "237Np"}, "method": {"name": "r²SCAN", "program": "dft", "known_error": "In our tests its isomer shifts missed 6 measured ones by 6 mm/s on average, of a range of 92."}, "notes": ["The parameters are for atoms at rest. They are calculated with harder PAW data than usual. Velocities are for the γ ray of 59.54 keV. The coupling is eQVzz, for the ground level's tabulated quadrupole moment Q of +3886 mb (Stone, IAEA, INDC(NDS)-0833, 2021).", "The isomer shift is against NpAl₂, from the density at the nucleus by a straight line that is fitted to the measured shifts of 6 sites. So few sites, of which only one is in a metal, make the known error itself unsure. The one of Np(VI) was missed by 16 mm/s when it was left out of the fit. We haven't compared this nucleus's calculated couplings with measured ones.", "Spin–orbit coupling is left out, which can move the gradients at and beside Np. In our tests it moved some heavy elements' by next to nothing, and Bi's in Bi₂Se₃ by over half.", "The gradients are those of the magnetic state, whose order, uneven filling of the orbitals or slight distortion can give a site a gradient or an asymmetry that the structure's symmetry forbids.", "The remaining notes are on the crystal's structure and ground state.", "A partly filled 5f shell has several states in r²SCAN, and a calculation can end in one that is up to 0.1 eV per atom above the lowest, with another gap and another ranking of the magnetic orders. In our tests, r²SCAN's volumes for metals with moments on uranium, plutonium or americium ran from 6% too small to 15% too large.", "The ground state's moments on neptunium are the spins alone, without the orbital moments that spin–orbit coupling brings. The real moments on neptunium, and their order, may be quite different, and in many such metals they vanish.", "DFT can miss strong correlation in the 5f bands of neptunium, so the real states at the Fermi level may be quite different.", "r²SCAN can give a metal moments that are too large, or that the real one lacks, and can choose the wrong order."], "caution": "The crystal's structure or ground state is in some doubt; see the notes after the results.", "structure": {"cell": {"a": 7.99, "c": 19.908}, "sites": [["Na", "3a", 0, 0, 0], ["Na", "9e", 0.5, 0, 0], ["Np", "9d", 0.5, 0, 0.5], ["Zr", "3b", 0, 0, 0.5], ["S", "6c", 0, 0, 0.2457], ["S", "18h", 0.158, 0.842, 0.5762]], "relaxed_in": "r²SCAN", "starting_structure": "a calculated one from the Alexandria database"}, "values": {"sites": {"Np": {"isomer_shift_mm_per_s": 20, "quadrupole_coupling_mm_per_s": null}}}, "ground_state": {"method": "r²SCAN", "program": "dft", "energy_above_hull_meV_per_atom": 23, "magnetic_order": "antiferromagnetic", "kind_of_order_is_decided_in_this_method": false}, "notes_on_the_results": {"notes": ["At Np the calculation gives a quadrupole coupling eQVzz of +27.48 mm/s, from Vzz = +14.0 at 75° to its shortest bond (to S) and η = 0.19, with Vzz in 10²¹ V/m².", "No quadrupole coupling is given as a value, since the f shell may be partly filled, and this calculation can't be relied on for which of its orbitals are filled.", "No hyperfine field is given, since at Np it usually comes mostly from the 5f electrons' orbital moment, which needs spin–orbit coupling.", "The remaining notes are on the crystal's structure and ground state.", "The magnetic order is undecided, since the lowest states are too close to rank with confidence.", "The Zr ions lie on a symmetry axis and, by a rough count from the net moment, may have their d level partly filled, and no run started from a Jahn–Teller distortion that alternates from ion to ion. So r²SCAN could have missed a gap that needs such a distortion, or an order of the orbitals or charges."]}, "run_times": {"this_property": ["r²SCAN single point with electric field gradients, with its SCF unconverged (32 atoms, 196 k-points, spin-polarised, 800 eV cutoff): 16 min on 16 vCPUs (Intel Xeon).", "r²SCAN single point with electric field gradients, 2 runs (32 atoms, spin-polarised, 800 eV cutoff): 13 min (108 k-points) and 23 min (196 k-points) on 32 vCPUs (Intel Xeon).", "Together these used 23 vCPU-hours."]}}